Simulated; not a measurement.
{"property": "core-level binding energies and their shifts (XPS)", "surface": "hydroxylated α-Al₂O₃(0001), with 5.1 terminal OH and 5.1 bridging OH per nm²", "species": "SiH2Cl2 (dichlorosilane), after a reaction on the surface. It is split into ClH3OSi (with OH from the slab, with no bond to the surface) and Cl (bonded to the surface's Al). Within the adsorbate 1 Si–Cl bond opened. Within the slab 1 Al–O bond opened.", "structure_from": "r²SCAN+rVV10 in our DFT code relaxed it, after a search with a learned potential. That search was for the whole adsorbate and met this product on the way, so other products may lie lower, and the barrier to it wasn't calculated. In that functional it lies at -1.27 eV from the clean slab and the free adsorbate.", "series": ["Core levels of the products of the adsorption of the chlorosilanes on hydroxylated α-Al₂O₃(0001), with 5.1 terminal OH and 5.1 bridging OH per nm², changing the number of Cl", "Core levels of the products of the adsorption of SiH2Cl2 on α-Al₂O₃(0001), changing how the surface is ended"], "slab": "The slab was cut from the bulk crystal, with 4 Al–O₃–Al layers, of which the lowest is held. Water was split on it, at places that were sought with the learned potential PET-MAD and ranked in r²SCAN+rVV10. Its back has the same ending, which is held too. Here its cell has 30 H, 98 O, 56 Al, Si and 2 Cl in all, on 1.37 nm², which makes 0.73 of the added species per nm².", "definition": "A binding energy is the energy that takes one electron out of that atom's core shell, with the other electrons relaxed and the nuclei held, as in the main line of an X-ray photoelectron spectrum (XPS). It counts from the clean face's vacuum level, with the substrate's own lines held where they are on the clean face, as spectra are aligned in practice. A measured spectrum counts from the sample's Fermi level, and so lies several eV lower, so it's the distances between the lines here, the substrate's included, that compare with one. A shift is this line less the other, so that a positive one is a higher binding energy. Its initial-state part is the change in the depth of the shell's Kohn–Sham level without a hole, and its final-state part is the rest, which is negative where the hole is better screened. Satellites, multiplets and vibrations are left out.", "method": "Plane-wave PAW DFT in VASP 6.6.1, in r²SCAN, HSE06 and PBEsol, all on that one structure, with a cutoff of 450 eV, real-space projectors, Gaussian smearing of 0.05 eV, the Γ point, and the Coulomb kernel cut off across the vacuum. The PAW files are H, O, Al_GW, Si_GW and Cl_GW. Each energy is the difference of two self-consistent total energies, with and without the hole (ΔSCF). The hole is spherical and has no spin, and the rest of the core is frozen. The runs have no spin. The electron leaves the slab. Our own classical correction turns the thin slab, with a hole in every cell, into a thick solid with one hole. It treats the hole as a charge in a layered dielectric (after Komsa and Pasquarello, Phys. Rev. Lett. 110, 095505, 2013), whose permittivity is the slab's own answer to a field in r²SCAN. With a hole the bands' fillings are held, with few or no empty bands, so VASP's warnings of too few bands and of their order are expected. The energy is minimised until a step gains under 3 meV, or for at most 16 steps (twice, if those still gain over 30), in PBEsol from the ground state's orbitals, and then in each other functional from the last one's. That aims at the state which grows out of the ground state, though where the hole pulls an empty level down, electrons can drift into it. Charges are Bader's, from critic2, and count the hole's own. They're only a rough guide to a shift, since a hole makes its atom's basin swell, and the border between two atoms of one element moves easily. So a species' gain of Bader electrons overstates what the hole draws from the slab, most of all where its atom is bonded to the surface. A bond here is a distance within about 0.4 Å of the sum of two covalent radii. For H that is 0.3 Å, so a line's fragment may be named without an H that bridges to the surface.", "scale": "The calculation gives only differences, so each functional is made to match one measured line of each element, which no shift depends on: Si 2p3/2 at 107.1 eV in SiH4 gas (our estimate from the 107.3 eV that Ozaki et al., 2016 give for Si 2p, which we take for the doublet's centre); Cl 2p3/2 at 207.39 eV in HCl gas (as given by Beach, 1985); Al 2p3/2 at 72.7 eV from the Fermi level in aluminium (as given by Preobrajenski et al., 2021), with HSE06 made to match r²SCAN on AlCl3 gas instead; O 1s at 539.9 eV in H2O gas (as given by Ozaki et al., 2016). ", "known_errors": "Our lab check was on OH, water and small molecules on oxides, half of them on TiO₂. r²SCAN missed 14 measured shifts between two lines of one element in one sample by 0.30 eV on average, or 11% of their mean size (HSE06 by 0.31 eV and PBEsol by 0.29 eV), and by 1.1 at most, and had the right sign in 14 of the 14 of 0.2 eV or more. It missed 4 distances between lines of unlike elements by 0.34 eV on average, or 0.16% (HSE06 by 0.26 eV and PBEsol by 0.53 eV), and by 0.5 at most. That met our own marks. It had no case like this one, with such a species on this sort of substrate, so these values' errors may be larger. The scale of Al is set in a metallic crystal, and carries over to other materials less well. On such scales r²SCAN's binding energies of gases were off from measurements by -0.1 to +0.1 eV for Sn, -1.2 to -0.3 eV for Ti, -1.1 to -0.3 eV for Cr, +0.3 to +0.4 eV for Fe and +0.2 to +0.9 eV for Co (at most 0.3%), and no other element was tested. A distance between such a line and another element's has that error too, and shifts between like compounds should be surer. On the molecules by which we chose the PAW files, r²SCAN's shifts differed on average from those of all-electron PySCF, whose whole core relaxes, by 0.18 eV for Si (7%; 6 molecules; 0.11 eV in the final-state part alone), 0.09 eV for Cl (3%; 7 molecules; 0.03 eV in the final-state part alone), 0.15 eV for Al (6%; 6 molecules; 0.09 eV in the final-state part alone) and 0.03 eV for O (2%; 8 molecules; 0.05 eV in the final-state part alone). In tests on a few insulators and semiconductors, a line moved by 0.03 eV on average and 0.16 at most with the holes twice as far apart, at the same coverage (21 holes, in PBEsol); by 0.03 eV on average and 0.10 at most with a thicker slab (9 holes, in PBEsol); by 0.01 eV on average and 0.08 at most with a finer k-mesh (15 holes, in PBEsol); by 0.03 eV on average and 0.13 at most with a cutoff of 600 eV and exact projectors (9 holes, in r²SCAN). Between our thin slabs of one compound, the distance of the substrate's own lines from each other varies by up to about 0.4 eV (0.7 in SrTiO₃). No shift of a surface species from a free molecule was checked against measurements, and such a one also has the error of the face's vacuum level. The lines are for this coverage, and include the field of the species in the other cells. In three PBEsol tests outside metals, a quarter of the coverage moved a line by 0.14 to 0.37 eV, or 14 to 27% of the species' change to the vacuum level. A line also depends on its structure: bonds 0.02 Å shorter moved one molecule's Hf 4f by 0.22 eV.", "substrate": {"about": "Its own lines are of a hole on one atom near the clean slab's middle, which is only 6 Å under its outermost atoms, moved by their initial-state shifts to the mean of that element's atoms there.", "binding_energy_eV": {"Al 2p3/2": {"r²SCAN": 79.81, "HSE06": 79.76, "PBEsol": 79.46}, "O 1s": {"r²SCAN": 536.52, "HSE06": 536.49, "PBEsol": 536.51}}, "electronic_permittivity_in_the_slab's_middle_in_r²SCAN": 3.0, "change_of_the_vacuum_level_from_the_clean_face's_in_r²SCAN_eV": 0.18}, "lines": [{"line": "Si 2p3/2", "atom": "Si1", "which_is": "Si in ClH2Si, bonded to 2 H and Cl, and to O of the surface", "atoms_like_it_with_itself": 1, "bond_lengths_ang": {"H": [1.47, 1.47], "Cl": [2.08], "surface O": [1.64]}, "height_over_the_clean_face's_outermost_heavy_atom_ang": 1.6, "binding_energy_eV": {"r²SCAN": 107.45, "HSE06": 107.51, "PBEsol": 107.26}, "shifts": [{"from": "free SiH2Cl2's Si bonded to 2 H and 2 Cl", "eV": {"r²SCAN": -1.4, "HSE06": -1.38, "PBEsol": -1.47}, "initial-state_part_in_r²SCAN_eV": -0.65, "final-state_part_in_r²SCAN_eV": -0.75}], "in_r²SCAN": {"bader_charge_without_and_with_the_hole_e": [2.84, 2.28], "species'_gain_of_bader_electrons_with_the_hole": 0.26, "correction_for_the_hole's_images_already_included_eV": 2.85}}, {"line": "Cl 2p3/2", "atom": "Cl2", "which_is": "Cl, bonded to Al of the surface", "atoms_like_it_with_itself": 1, "bond_lengths_ang": {"surface Al": [2.14]}, "hydrogen_bonds": ["accepted from O, 2.57 Å from the H"], "height_over_the_clean_face's_outermost_heavy_atom_ang": 0.3, "binding_energy_eV": {"r²SCAN": 204.59, "HSE06": 204.59, "PBEsol": 204.55}, "shifts": [{"from": "free SiH2Cl2's Cl bonded to Si", "eV": {"r²SCAN": -1.87, "HSE06": -1.85, "PBEsol": -1.91}, "initial-state_part_in_r²SCAN_eV": -0.76, "final-state_part_in_r²SCAN_eV": -1.11}], "in_r²SCAN": {"bader_charge_without_and_with_the_hole_e": [-0.8, 0.01], "species'_gain_of_bader_electrons_with_the_hole": 0.14, "correction_for_the_hole's_images_already_included_eV": 2.64}}, {"line": "Cl 2p3/2", "atom": "Cl3", "which_is": "Cl in ClH2Si, bonded to Si", "atoms_like_it_with_itself": 1, "bond_lengths_ang": {"Si": [2.08]}, "hydrogen_bonds": ["accepted from O, 2.39 Å from the H"], "height_over_the_clean_face's_outermost_heavy_atom_ang": 2.5, "binding_energy_eV": {"r²SCAN": 205.27, "HSE06": 205.26, "PBEsol": 205.21}, "shifts": [{"from": "free SiH2Cl2's Cl bonded to Si", "eV": {"r²SCAN": -1.19, "HSE06": -1.18, "PBEsol": -1.25}, "initial-state_part_in_r²SCAN_eV": -0.33, "final-state_part_in_r²SCAN_eV": -0.86}], "in_r²SCAN": {"bader_charge_without_and_with_the_hole_e": [-0.77, 0.03], "species'_gain_of_bader_electrons_with_the_hole": 0.12, "correction_for_the_hole's_images_already_included_eV": 2.93}}, {"line": "Al 2p3/2", "atom": "Al4", "which_is": "surface Al bonded to 3 O, and to Cl of the species", "atoms_like_it_with_itself": 1, "bond_lengths_ang": {"O": [1.72, 1.74, 1.82], "species Cl": [2.14]}, "height_over_the_clean_face's_outermost_heavy_atom_ang": -1.7, "binding_energy_eV": {"r²SCAN": 79.86, "HSE06": 79.84, "PBEsol": 79.59}, "shifts": [{"from": "the substrate's own line", "eV": {"r²SCAN": 0.05, "HSE06": 0.07, "PBEsol": 0.13}, "initial-state_part_in_r²SCAN_eV": -0.16, "final-state_part_in_r²SCAN_eV": 0.21}], "in_r²SCAN": {"bader_charge_without_and_with_the_hole_e": [2.46, 2.88], "correction_for_the_hole's_images_already_included_eV": 2.48}}, {"line": "O 1s", "atom": "O5", "which_is": "surface O bonded to H, and to Si of the species", "atoms_like_it_with_itself": 1, "bond_lengths_ang": {"H": [1.01], "species Si": [1.64]}, "hydrogen_bonds": ["accepted from O, 1.68 Å from the H", "donated to O, 1.56 Å from the H"], "height_over_the_clean_face's_outermost_heavy_atom_ang": 0.3, "binding_energy_eV": {"r²SCAN": 537.62, "HSE06": 537.57, "PBEsol": 537.54}, "shifts": [{"from": "the substrate's own line", "eV": {"r²SCAN": 1.09, "HSE06": 1.08, "PBEsol": 1.03}, "initial-state_part_in_r²SCAN_eV": 0.54, "final-state_part_in_r²SCAN_eV": 0.55}], "in_r²SCAN": {"bader_charge_without_and_with_the_hole_e": [-1.52, -0.89], "correction_for_the_hole's_images_already_included_eV": 2.72}}], "agreement_of_the_functionals": {"shifts_whose_sign_they_agree_on": 4, "shifts_whose_sign_they_disagree_on": 0, "other_shifts_within_0.1_eV_of_zero_in_one_or_more": 1, "their_mean_span": "0.08 eV, or 7% of the shifts' mean size"}, "clean_face's_top_atoms'_binding_energies_in_r²SCAN_eV": ["O bonded to H and Al, 0.0 Å deep: 537.04", "Al bonded to 4 O, 1.7 Å deep: 79.44", "O bonded to H and 3 Al, 2.2 Å deep: 539.09", "Al bonded to 6 O, 3.3 Å deep: 79.55", "O bonded to 3 Al, 2.4 Å deep: 536.26"], "structure": {"about": "In Å, with z along the outward normal. The atoms with lines are numbered, and the rest of the species and the slab's nearest atoms follow.", "cell_ang": [[12.576, 0.0, 0.0], [-6.288, 10.891, 0.0], [0.0, 0.0, 25.0]], "atoms": ["Si1 0.00 0.00 0.00", "Cl2 2.83 0.47 -1.31", "Cl3 -1.86 -0.16 0.93", "Al4 2.34 0.12 -3.36", "O5 -0.09 -0.92 -1.35", "H 0.17 1.42 -0.35", "H 0.97 -0.50 0.99", "H -0.65 -1.76 -1.28", "H 0.45 -1.04 -2.94", "O 3.76 -0.56 -4.06", "O 1.95 1.65 -4.06", "O 0.97 -1.00 -3.79", "H -2.37 1.28 -0.91", "H 4.04 1.93 -3.04", "O -1.45 -3.06 -1.62", "O -2.41 1.90 -1.64", "O 4.54 2.08 -3.86", "Al 4.92 0.50 -4.89", "H -1.17 -3.82 -1.11", "Al 0.40 2.06 -4.88", "O -1.64 -1.47 -4.03", "Al -1.31 -3.04 -3.35", "O 3.49 1.08 -6.15", "O 2.34 -1.56 -6.11", "Al 3.01 2.66 -5.21", "Al 3.92 -2.01 -5.23", "O 2.87 -3.02 -4.05", "Al 1.31 -2.59 -4.85", "O -0.76 1.02 -4.01", "O 0.63 0.66 -6.14", "H 1.80 4.31 -1.02"]}, "run_times": ["the ground state of a slab in VASP, in PBEsol and then r²SCAN and then HSE06, with its answer to a field (187 atoms): 3,007 s on 16 vCPUs (AMD EPYC).", "a core hole of a slab in VASP, in PBEsol and then r²SCAN and then HSE06, 5 runs (187 atoms): 1,229 to 1,600 s each on 16 vCPUs (AMD EPYC, Intel Xeon)."]}